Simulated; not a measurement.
{"formula": "Sb2Te3", "space_group": "P-3m1", "property": "effective masses", "method": {"name": "r²SCAN+rVV10 without spin–orbit coupling or phonons, as the bare bands' conductivity masses, averaged over each edge's carriers at 300 K", "program": "The DFT code and BoltzTraP2 26.3.1", "known_error": "In our tests on two lead chalcogenides, of whose gaps spin–orbit coupling takes much, masses without it were about four times the measured ones or more."}, "notes": ["A carrier's mass is the harmonic mean over directions.", "The distance to the next band is the least at one k-point, among the states within 0.1 eV of the edge.", "Coordinates of k are in the reciprocal axes of the conventional cell.", "The remaining notes are on the crystal's structure and ground state.", "Without spin–orbit coupling, a narrow gap in r²SCAN+rVV10 of a compound of Sb, Te, Hg or Tl can be too wide as well as too narrow.", "With spin–orbit coupling a gap in r²SCAN+rVV10 is usually too narrow, so it needn't be nearer the real one than the gap without."], "caution": "Some of these results are doubtful; see the notes after them.", "structure": {"cell": {"a": 4.267, "c": 10.584}, "sites": [["Sb", "2d", "1/3", "2/3", 0.1876], ["Te", "1a", 0, 0, 0], ["Te", "2d", "1/3", "2/3", 0.6514]], "relaxed_in": "r²SCAN+rVV10", "starting_structure": "a calculated one from the Open Quantum Materials Database"}, "values": {"electron_mass_mₑ": 0.14, "electron_masses_by_direction_mₑ": {"in the ab plane": 0.11, "along c": 0.29}, "electron_density_of_states_mass_mₑ": 0.52, "effective_density_of_conduction_states_at_300_K_per_cm3": 9.3e+18, "conduction_bottom_at": "near k = (0, 0.08, 0.36)", "distance_to_the_next_conduction_band_eV": 0.14, "hole_mass_mₑ": 0.21, "hole_masses_by_direction_mₑ": {"in the ab plane": 0.19, "along c": 0.27}, "hole_density_of_states_mass_mₑ": 0.19, "effective_density_of_valence_states_at_300_K_per_cm3": 2.1e+18, "valence_top_at": "Γ", "distance_to_the_next_valence_band_eV": 1.05}, "measured": ["Measured on Sb2Te3 (trigonal, R-3m): hole mass 0.34 m_e (density-of-states).", "Measured on Sb2Te3 (R-3m): hole mass 0.049 m_e (in the basal plane, upper valence band, cyclotron mass, B parallel to c).", "Measured on Sb2Te3 (R-3m): hole mass 0.59 m_e (single crystal, along c, p-type, one type of hole, reflectivity).", "Measured on Sb2Te3 (R-3m): hole mass 0.34 m_e (300 K).", "Measured on Sb2Te3 (R-3m): hole mass 0.2 m_e (single crystal, in the basal plane, p-type, one type of hole, reflectivity).", "Measured on Sb2Te3 (R-3m): hole mass 0.34 m_e (lower valence band, pocket principal axis m2)."], "ground_state": {"method": "r²SCAN+rVV10", "program": "dft", "energy_above_hull_meV_per_atom": 0, "magnetic_order": "none"}, "notes_on_the_results": {"notes": ["Spin–orbit coupling, which is left out, takes much of HSE06's gap, so the real masses may be far from these, and even several times lighter.", "HSE06 puts the conduction bottom at Γ, so the electrons' masses may differ from these.", "Spin–orbit coupling may invert these bands, which would make these masses false."]}, "run_times": {"this_property": ["r²SCAN+rVV10 single point with band energies, 2 runs (5 atoms, 144 k-points): 6 s (bands at 1 k-point) and 7 s (bands at 50 k-points) on 4 vCPUs.", "r²SCAN+rVV10 single point with band energies, 5 runs (5 atoms, 144 k-points): from 7 s (bands at 247 k-points) to 9 s (bands at 320 k-points) on 16 vCPUs, summing to 39 s.", "BoltzTraP2, band interpolation and Boltzmann transport (5 atoms, 5 bands, 734 irreducible k-points): 38 s on 4 vCPUs (Intel Xeon).", "Together these used 14 vCPU-minutes."]}}